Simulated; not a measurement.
{"formula": "Ba2YAmO6", "space_group": "Fm-3m", "property": "refractive index and optical absorption", "method": {"name": "r²SCAN by independent particles, moved to HSE06's gap, without excitons, local fields, phonons or spin–orbit coupling", "program": "dft", "known_error": "We have no test on magnets, and in our tests on 54 other crystals with direct gaps over 1.2 eV, it missed the refractive index measured below the gap by 3% on average."}, "notes": ["In a magnet one shift for all transitions is crude, and those within an ion's own shell, which colour many such crystals, are missing. Its magnetic order, with its orbitals, has less symmetry than the given structure, and so adds to any difference between polarisations. Domains, or warmth, would average that part out. With Am, spin–orbit coupling could lower the edge by anything from almost nothing to about 1.2 eV, and no value from this spectrum is corrected for that. If p, d or f levels of Am form a band edge, spin–orbit coupling mixes them, which can brighten a weak or forbidden transition, though not one that parity forbids, and can shrink the spread between polarisations. r²SCAN misplaces the f levels of Am, so the transitions from or to them are unreliable.", "Spin–orbit coupling, which is left out, splits a partly filled f shell, and may change the gap and this spectrum markedly.", "The onsets share the error of HSE06's gap. We have no test on such magnets, and in our tests on four magnetic dioxides of actinides HSE06 missed the measured gap by 0.3 eV on average.", "The remaining notes are on the crystal's structure and ground state.", "Nearly all the compounds of Am from which the hull is built are copies of like elements' compounds, so a missing competing phase is likelier than usual.", "A partly filled 5f shell has several states in r²SCAN, and a calculation can end in one that is up to 0.1 eV per atom above the lowest, with another gap and another ranking of the magnetic orders. In our tests against measurement, r²SCAN bound trivalent americium too weakly, by about 0.8 eV for each Am atom, and tetravalent by 0.4. So it can make americium divalent where it really isn't.", "r²SCAN puts the filled 5f levels of americium too high and the empty ones too low, so the real gap may be much wider than r²SCAN's, as it was by 1.5 to 2 eV in our tests of three dioxides.", "With spin–orbit coupling a gap in r²SCAN is usually too narrow, so it needn't be nearer the real one than the gap without.", "r²SCAN can choose the wrong magnetic order, or give one to a crystal that really has none."], "caution": "Some of these results are doubtful; see the notes after them.", "values": {"refractive_index_at_long_wavelengths": 2.06, "electronic_permittivity": 4.24, "refractive_index_at_589_nm": 2.12, "abbe_number": 24, "onset_of_direct_absorption_at_1_per_μm_eV": 3.43, "onset_above_band_gap_eV": 0.14, "onset_of_direct_absorption_at_10_per_μm_eV": 4.34, "direct_absorption_at_589_nm_per_μm": 0, "efficiency_of_an_ideal_solar_cell_0.5_μm_thick_by_direct_absorption_percent": 1.0}, "structure": {"cell": {"a": 8.674}, "sites": [["Ba", "8c", 0.25, 0.25, 0.25], ["Y", "4a", 0, 0, 0], ["Am", "4b", 0.5, 0.5, 0.5], ["O", "24e", 0.256, 0, 0]], "relaxed_in": "r²SCAN", "starting_structure": "a guess, made by putting other elements into another crystal's structure, with its cell estimated from like compounds, by learned potentials and a fit to DFT's volumes"}, "ground_state": {"method": "r²SCAN", "program": "dft", "energy_above_hull_meV_per_atom": 15, "magnetic_order": "antiferromagnetic"}, "notes_on_the_results": {"notes": ["Every transition is moved up by 1.59 eV, which makes the least direct gap 3.36 eV, as in HSE06. The band gap in HSE06 is 3.29 eV, and without phonons nothing is absorbed between the two.", "The transition across r²SCAN's least direct gap is forbidden or nearly so: its Kane energy 2|p|²/m is under 0.01 eV. The first transition at that point whose mean Kane energy is 1 eV or more lies 2.47 eV higher.", "Some polarisation reaches 1 per μm at 3.42 eV, and at 3.57 eV all of them do, a spread of 0.15 eV.", "Up to 10 eV, the mean ε₂, smoothed by 0.1 eV, has peaks of 0.42 at 3.6 eV, 2.9 at 4.5 eV, 5.6 at 6.5 eV and 6.6 at 9.0 eV.", "The order of its spins splits polarisations that the given structure makes alike, so the spread of the onsets is unsure, and the birefringence may owe something to that order.", "The remaining notes are on the crystal's structure and ground state.", "The crystal lies 15 meV per atom above another structure of this formula, one built by analogy with a form of Ba₂YUO₆, in space group I4/m.", "The ground state's moments on americium are the spins alone, without the orbital moments that spin–orbit coupling brings. The real moments on americium, and their order, may be quite different, or they may vanish."]}, "run_times": {"this_property": ["HSE06 single point with band energies, 2 runs (20 atoms, 25 k-points, bands at 3 k-points, spin-polarised): 3.4 to 3.5 min each on 16 vCPUs (Intel Xeon).", "PBEsol+U single point, 2 runs (20 atoms, 16 k-points, spin-polarised): 10 to 18 s each on 4 vCPUs (Intel Xeon).", "PBEsol+U search for the lowest filling of the orbitals (20 atoms, 16 k-points, spin-polarised, light settings): 26 s on 4 vCPUs (Intel Xeon).", "r²SCAN single point with independent-particle optics, 2 runs (20 atoms, 108 k-points, spin-polarised): 43 s (1 k-point for the optics, 84 empty bands) and 5.3 min (121 empty bands, k·p interpolation between the k-points) on 16 vCPUs (Intel Xeon).", "Together these used 3.5 vCPU-hours."]}}